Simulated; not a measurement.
{"formula": "Sb3O(PO4)3", "space_group": "P2_1/m", "property": "relaxed structure and formation energy", "method": {"name": "r²SCAN", "program": "dft", "known_error": "On oxides and halides in our tests, it missed measured formation enthalpies by 0.07 eV per atom and volumes by 1% on average. Its competing phases and elements may have used any of our builds. Put on one zero, their energies agreed within 0.13 meV per atom in nine of ten, but about one magnetic run in fifty ended in another state."}, "notes": ["The values with spin–orbit coupling rest on a further run, with no atom moved. All the others leave it out.", "The hull is built from a list of measured and predicted phases of these elements, in the same method. Most of those were relaxed by a learned potential and then loosely by DFT, which in a few left the potential's cell as it was.", "A label such as Sb1 counts that element's sites, in the structure's order.", "The formation energy is relative to rhombohedral Sb, black P (measured enthalpies usually start from red P or else from white P, which lies higher) and O₂ molecules.", "Our list of phases has no other structure of this formula, so none was compared.", "The relaxed crystal is itself among the listed phases, one from the Materials Project.", "The gap in r²SCAN is typically 20 to 30% too narrow, by our tests."], "values": {"formation_energy_eV_per_atom": -1.866, "energy_above_hull_meV_per_atom": 127, "cohesive_energy_eV_per_atom": 4.75, "band_gap_eV": 1.73, "gap_is_direct": true, "least_direct_gap_eV": 1.73, "density_g_per_cm3": 3.73, "volume_Å3_per_atom": 15.61, "magnetic_order": "none", "formation_energy_with_spin_orbit_eV_per_atom": -1.859, "band_gap_with_spin_orbit_eV": 1.72, "least_direct_gap_with_spin_orbit_eV": 1.72, "dimensions_of_bonding": 3, "is_polar": false, "nearest_neighbours_Å": {"P–O": 1.51, "Sb–O": 1.92}, "neighbours": {"Sb1": "6 O (2 at 2.21, 2 at 2.29 and 2 at 2.36 Å) [SbO₆ octahedron]", "Sb2": "5 O (4 at 2.01 to 2.12 and 1 at 2.91 Å)", "Sb3": "6 O at 1.92 to 2.06 Å [SbO₆ octahedron, angles 72 to 105°]", "P1, P2 and P3": "4 O at 1.51 to 1.60 Å", "O1, O3, O5, O6, O8 and O10": "1 P at 1.51 to 1.59 Å and 1 Sb at 1.93 to 2.12 Å (P–O–Sb 97 to 152°)", "O2": "1 P at 1.56 Å and 2 Sb at 2.36 Å", "O4": "1 P at 1.60 Å and 2 Sb at 2.02 and 2.91 Å", "O7": "3 Sb (1 at 1.92 and 2 at 2.29 Å)", "O9": "1 P at 1.51 Å and 1 Sb at 2.21 Å (P–O–Sb 133°)"}, "shortest_distances_of_other_pairs_Å": {"Sb–P": 2.69, "Sb–Sb": 3.3}, "lowest_mixture_of_other_formulas": [{"formula": "SbPO4", "space_group": "P2_1/m", "share_of_atoms": 0.632, "formation_energy_eV_per_atom": -2.025, "structure_is_from": "the Materials Project"}, {"formula": "SbO(PO4)", "space_group": "C2/c", "share_of_atoms": 0.368, "formation_energy_eV_per_atom": -1.939, "structure_is_from": "the Materials Project"}], "energy_above_that_mixture_meV_per_atom": 127}, "structure": {"cell": {"a": 7.891, "b": 6.607, "c": 11.384, "beta": 91.37}, "sites": [["Sb", "2a", 0, 0, 0], ["Sb", "2e", 0.2493, 0.25, 0.5248], ["Sb", "2e", 0.6582, 0.25, 0.8085], ["P", "2e", 0.2354, 0.25, 0.2244], ["P", "2e", 0.3398, 0.25, 0.8868], ["P", "2e", 0.8391, 0.25, 0.5418], ["O", "2e", 0.0195, 0.25, 0.5979], ["O", "2e", 0.0784, 0.25, 0.1388], ["O", "2e", 0.1695, 0.25, 0.3502], ["O", "2e", 0.4118, 0.25, 0.7569], ["O", "2e", 0.5195, 0.25, 0.9521], ["O", "2e", 0.7116, 0.25, 0.6443], ["O", "2e", 0.874, 0.25, 0.8898], ["O", "4f", 0.1955, 0.5634, 0.5317], ["O", "4f", 0.2409, 0.0588, 0.9107], ["O", "4f", 0.3434, 0.0608, 0.1999]], "relaxed_in": "r²SCAN", "before_relaxation": {"source": "a calculated one from the Materials Project", "space_group": "P2_1/m", "cell": {"a": 7.826, "b": 6.719, "c": 11.408, "beta": 93.21}, "sites": [["Sb", "2a", 0, 0, 0], ["Sb", "2e", 0.2508, 0.25, 0.531], ["Sb", "2e", 0.651, 0.25, 0.7989], ["P", "2e", 0.2452, 0.25, 0.2286], ["P", "2e", 0.3316, 0.25, 0.8815], ["P", "2e", 0.8197, 0.25, 0.5278], ["O", "2e", 0.0048, 0.25, 0.5874], ["O", "2e", 0.0902, 0.25, 0.1337], ["O", "2e", 0.1691, 0.25, 0.3503], ["O", "2e", 0.395, 0.25, 0.7491], ["O", "2e", 0.5183, 0.25, 0.9456], ["O", "2e", 0.6889, 0.25, 0.6298], ["O", "2e", 0.8721, 0.25, 0.8871], ["O", "4f", 0.2199, 0.5663, 0.5471], ["O", "4f", 0.2347, 0.0582, 0.9054], ["O", "4f", 0.3567, 0.0618, 0.209]]}}, "notes_on_the_results": {"notes": ["DFT reaches this structure both by itself and after a learned potential has taken the relaxation's first steps. No distortion of lower symmetry was looked for, except any that an order of spins or orbitals brings, so the crystal may be unstable against one.", "Through its 6 O, Sb1 shares edges with 2 Sb, and corners with 2 Sb (Sb–O–Sb 129°) and 4 P. Through its 5 O, Sb2 shares corners with 1 Sb (Sb–O–Sb 132°) and 5 P. Through its 6 O, Sb3 shares an edge with 1 P, and corners with 3 Sb (Sb–O–Sb 129 to 132°) and 3 P. Through its 4 O, P1 shares corners with 5 Sb. Through its 4 O, P2 shares an edge with 1 Sb, and corners with 3 Sb. Through its 4 O, P3 shares corners with 4 Sb.", "No moments survive from a start with parallel spins.", "The band gap is direct, at the zone-boundary point k = (0.5, 0, 0). Here k is in the reciprocal axes of the conventional cell."]}, "run_times": {"relaxation_and_ground_state": ["The learned potential PET-MAD, first guess at the structure, which DFT may not use (38 atoms): 16 s on 4 vCPUs (Intel Xeon).", "r²SCAN single point, 3 runs (38 atoms): from 12 s (18 k-points, spin-polarised) to 21 s (72 k-points) on 16 vCPUs (AMD EPYC), summing to 46 s.", "r²SCAN single point (38 atoms, 12 k-points): 16 s on 4 vCPUs (AMD EPYC).", "r²SCAN relaxation, 2 runs (38 atoms): 17 s (18 k-points, 9 steps) and 20 s (12 k-points, 11 steps) on 16 vCPUs (AMD EPYC).", "r²SCAN single point with band energies, 3 runs (38 atoms, 18 k-points): from 10 s (bands at 20 k-points) to 33 s (bands at 66 k-points) on 16 vCPUs (AMD EPYC), summing to 61 s.", "r²SCAN+SOC single point with band energies (38 atoms, 12 k-points, bands at 9 k-points): 35 s on 16 vCPUs (Intel Xeon).", "Together these used 50 vCPU-minutes."]}}